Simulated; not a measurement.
{"formula": "CuZrF6", "space_group": "P-1", "property": "lattice thermal conductivity", "of": {"temperature_K": 600}, "method": {"name": "the phonons' Boltzmann equation with three-phonon, four-phonon and isotope scattering but none by spins, and wave-like tunnelling between branches, on forces from r²SCAN", "program": "The DFT code, phono3py 4.13 and FourPhonon 1.3, with our own scripts for the force constants", "known_error": "In our tests near 300 K, some in PBEsol, crystals that were too anharmonic for this method or had imaginary modes came out at 0.3 to 4 times the measured value."}, "notes": ["The crystal is taken as perfectly ordered, and any mixing of its elements on one kind of site, as in a solid solution, would usually lower the conductivity, and greatly if their masses differ widely.", "The forces are those of the antiferromagnetic state that was calculated, at 0 K. Heat that the spins carry is left out, and so is their scattering of phonons. That scattering would lower the lattice's part, above all where the spins are disordered. In our test at 300 K, MnF₂, MnO and MnTe, and NiO and Fe₂O₃ with a U, came out at 0.7 to 1.4 times their measured conductivities, but Cr₂O₃ at 3.4 times.", "An element's sites are numbered in the order in which the structure lists them.", "Wavevectors q are in the reciprocal axes of the conventional cell.", "The remaining notes are on the crystal's structure and ground state.", "r²SCAN can choose the wrong magnetic order, or give one to a crystal that really has none."], "caution": "Some of these results are doubtful; see the notes after them.", "values": {"conductivity_W_per_m_K": null}, "structure": {"cell": {"a": 5.218, "b": 5.287, "c": 5.51, "alpha": 62.31, "beta": 89.77, "gamma": 62.03}, "sites": [["Cu", "1a", 0, 0, 0], ["Zr", "1f", 0.5, 0, 0.5], ["F", "2i", 0.1414, 0.1042, 0.2429], ["F", "2i", 0.2386, 0.1133, 0.7523], ["F", "2i", 0.3823, 0.4767, 0.2623]], "relaxed_in": "r²SCAN", "starting_structure": "a calculated one from the Materials Project"}, "ground_state": {"method": "r²SCAN", "program": "dft", "energy_above_hull_meV_per_atom": 44, "magnetic_order": "antiferromagnetic"}, "notes_on_the_results": {"notes": ["The conductivity isn't settled, since in displacements as large as thermal motion's at 600 K the cubic forces are 30.9% of the harmonic ones, and we trust force constants of the lattice at rest only up to 30%. The fitted force constants give no imaginary phonon.", "Its phonons' widths are on average 15.1% of their frequencies, counting none as over 100%, where we trust this perturbation theory only up to 8%. The solution itself came to 1.41 W/(m K), as a mean over directions. That and the figures below may be far off, and count as no values. In our tests, crystals that were too anharmonic mostly came out at 0.4 to 0.9 times their measured conductivities, but CuI at 4 times. The force constants were fitted to the forces in 86 randomly displaced supercells, with Born charges found by perturbation theory with PBEsol+U, on the crystal as relaxed in that, with a U of 7 eV on Cu.", "By direction, the solution came to 1.48 W/(m K) along a, 1.25 along b and 1.72 along c, and its principal values are 1.02, 1.48 and 1.73. The lowest lies 8° from the normal to a and c.", "The heat capacity is 2.77 MJ/(m³ K). In displacements as large as classical thermal motion's, the cubic forces are 31% of the harmonic ones. The strongest bonds set that figure, which says little of a loosely held atom. Over all the modes, most of which carry little heat, the phonons' widths are on average 15.1% of their frequencies. Four-phonon collisions make 28% of the scattering of those that carry the heat.", "Half of the heat is carried by phonons below 57 cm⁻¹, and nine tenths below 307, in a spectrum that reaches 652. Half is carried by free paths of over 2.3 nm, in modes that hold 2.6% of the heat capacity. Half is carried by phonons that are faster than 2.3 km/s, and half by those that live longer than 0.92 ps. These medians follow whichever modes still carry the heat, so more scattering can raise them.", "By frequency, in steps of 50 cm⁻¹ from zero, the shares of the heat are 42, 31, 7, 6, 3, 1, 4, 1 and 1%, with 4% above 450. By branch, counted from the lowest at each wavevector, the first 6 carry 30, 25, 17, 2, 2 and 2%, and the other 18 together 22%.", "These are the 8 modes with the largest shares of the heat on this mesh of 1,331 wavevectors, each with its number of equivalent wavevectors, its frequency, speed and lifetime, and their joint share: branch 1 at q = (0, 1/11, 0), ×2, 10 cm⁻¹, 2.5 km/s, 19 ps, 1.5%; branch 3 at q = (0, 0, 1/11), ×2, 27 cm⁻¹, 4.3 km/s, 5.2 ps, 1.2%; branch 3 at q = (0, 1/11, 1/11), ×2, 22 cm⁻¹, 4.1 km/s, 5.0 ps, 1.1%; branch 3 at q = (1/11, 0, 0), ×2, 23 cm⁻¹, 4.2 km/s, 4.6 ps, 1.1%; branch 2 at q = (0, 1/11, 0), ×2, 14 cm⁻¹, 2.1 km/s, 18 ps, 1.0%; branch 1 at q = (1/11, 0, 0), ×2, 16 cm⁻¹, 3.5 km/s, 5.9 ps, 1.0%; branch 2 at q = (1/11, 1/11, 1/11), ×2, 17 cm⁻¹, 2.3 km/s, 13 ps, 0.9%; branch 1 at q = (1/11, 1/11, 0), ×2, 16 cm⁻¹, 2.5 km/s, 9.2 ps, 0.8%. The modes nearest Γ also stand for the longer waves that the mesh misses, so their shares, and those of the lowest frequencies, depend on the mesh. The four-phonon rates are sampled at random, so the lifetime and share of a mode that is scattered mostly that way can be far off.", "It would be 24% higher without four-phonon scattering, the same with one isotope of each element, and 1% lower by relaxation times, which treat every collision as resisting the flow. Tunnelling between modes gives 47% of it, or 0.66 W/(m K), which is left out of the shares of the heat above. Our own correction for the longest sound waves, which phono3py's mesh samples poorly, gives 4% of the conductivity. In grains of 100 nm, whose walls scatter every phonon, it is 1.37 W/(m K), or 97% as much. Of the heat in those grains, tunnelling aside, half is carried below 60 cm⁻¹ and nine tenths below 315, and the lowest three branches carry 70%. With the bulk crystal's tunnelling, the conductivity within such a grain is 1.44 W/(m K) along a, 1.21 along b and 1.66 along c. Tunnelling isn't calculated again for the mean values without four-phonon scattering, with one isotope of each element and in grains, but is held at 0.66 W/(m K).", "By the fitted force constants, the lowest optical mode at Γ is 88 cm⁻¹, with 100% of its kinetic energy on F (43% on F2 and 39% on F1); and the lowest mode of the waves that double the cell, at q = (0, 1/2, 0), is 37 cm⁻¹, moving the atoms mostly along c, with 38% of its kinetic energy on Zr, 33% on F (17% on F2 and 16% on F1) and 29% on Cu. Under 40 cm⁻¹ the fit can be off by tens of cm⁻¹, and can hide a weak instability.", "At 600 K its phonons are strongly damped. Heat then also shifts their frequencies, which is left out, and can change the value by a third or more.", "A separate calculation of its harmonic spectrum, by frozen waves, found no imaginary mode at its own wavevectors.", "The remaining notes are on the crystal's structure and ground state.", "The crystal's relaxation began in space group R-3 with 8 atoms in the primitive cell, and didn't keep that symmetry.", "Without a U, the gap in r²SCAN of a compound with moments on an open d shell can be several times too narrow."]}, "run_times": {"this_property": ["Drawing of randomly displaced supercells: 2 s on 4 vCPUs (AMD EPYC).", "r²SCAN single point, 90 runs (spin-polarised): from 15 s (48 atoms, 2×2×2 k-mesh) to 97 s (80 atoms, 8 k-points) on 16 vCPUs, summing to 59 min.", "PBEsol+U single point, 4 runs (16 atoms, spin-polarised): from 11 s (24 k-points, light settings) to 22 s (60 k-points) on 4 vCPUs (AMD EPYC), summing to 63 s.", "PBEsol+U single point (16 atoms, 168 k-points, spin-polarised): 22 s on 16 vCPUs (AMD EPYC).", "PBEsol+U search for the lowest filling of the orbitals, 2 runs (16 atoms, 12 k-points, spin-polarised, light settings): 6 to 30 s each on 4 vCPUs (AMD EPYC).", "PBEsol+U relaxation, 2 runs (16 atoms, spin-polarised): 9 s (40 k-points, 2 steps) and 18 s (60 k-points, 9 steps) on 16 vCPUs (AMD EPYC).", "PBEsol+U single point with band energies, 4 runs (16 atoms, 168 k-points, spin-polarised): from 20 s (bands at 15 k-points) to 27 s (bands at 142 k-points) on 16 vCPUs (AMD EPYC), summing to 93 s.", "PBEsol+U DFPT permittivity and Born charges with their ground state (16 atoms, 40 k-points, spin-polarised): 2.0 min on 16 vCPUs (AMD EPYC).", "phono3py and FourPhonon, phonon Boltzmann transport with three-phonon scattering and randomly sampled four-phonon processes, after a fit of force constants to given forces (8 atoms, 1,331 three-phonon q-points): 11 min on 16 vCPUs (AMD EPYC).", "Together these used 20 vCPU-hours."]}}